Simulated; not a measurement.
{"material": "amorphous B₀.₈Sc₀.₂O₁.₅ on 4H-SiC", "family": "amorphous insulators on GaN and silicon carbide", "design": {"channel": "4H-SiC", "host": "B", "guest": "Sc", "share": 0.2, "nitrogen": 0}, "what": "one cell of amorphous B₀.₈Sc₀.₂O₁.₅", "formula": "Sc10B40O75", "method": "Quenched from the melt with the learned potential PET-MAD, which also gave the vibrations, and relaxed with its cell in r²SCAN (our DFT code). The gap with vibrations is from one snapshot, so its difference from the gap at rest is noisy. A gap is at Γ. It passes over one filled level for every 20 anions, and up to as many empty ones that are spread over fewer than ten atoms. The optical permittivity is from r²SCAN in VASP.", "check_against_measurements": {"summary": "Barriers for holes were compared with 18 photoemission values from three groups, mostly of simple oxides on GaN. A change of insulator within one group's values was 0.63 eV off, against 1.03 eV for predicting no change, but among the metal oxides alone it was hardly better than predicting no change. Barriers for electrons failed the same check (1.6 eV off, no better than no change), and oxynitrides, the interface's own dipole and the other properties are unchecked.", "properties": {"barrier for holes": {"bar": "missed, with an error in a change of 0.63 eV, where 0.5 was allowed and predicting no change gives 1.03", "least_change_taken_as_resolved": "0.65 eV"}}, "failed": {"barrier for electrons": "an error in a change of 1.63 eV, against a bar of 0.50 and 1.60 for predicting no change"}}, "known_limit": "Against 12 measured cases on GaN and SiC, ten of this method's conduction edges were within about 0.8 eV, as often high as low. MgO's was about 3 eV too low, and that of an oxide of Al and Ti 1.5 eV too high. So a change in the barrier for electrons between insulators was no better than predicting none.", "caveats": ["By our own rule, a cell is partly crystallised if its cations' strongest Bragg peak is over half a perfect crystal's. Glassy ones have 0.15 to 0.4 of it, and some lie between.", "The hybrid's gaps of these glasses can miss those of real films by about 2 eV either way. Silica's is 9.9 eV against a measured 8.9 (Afanas'ev and Stesmans, 2000), and MgO's barriers on GaN are 2.3 eV for holes and 0.1 for electrons, against a measured 1.2 and 2.8 (Supardan and colleagues, 2019)."], "quench_ps": 14.4, "partly_crystallised": false, "density_g_cm3": 2.106, "optical_permittivity_zz": 2.439, "gap_ev": {"r2scan": 5.237, "hse06": 6.729, "dielectric_dependent_pbe0": 9.348, "dielectric_dependent_pbe0_with_vibrations": 9.005}, "cations": {"B": {"anions_around": 3.0, "median_bond_angstrom": 1.37}, "Sc": {"anions_around": 5.7, "median_bond_angstrom": 2.131}}, "largest_force_left_ev_angstrom": 0.047, "structure_from_learned_potential": {"lattice_angstrom": [[11.788, 0.0, 0.0], [0.0, 11.788, 0.0], [0.0, 0.0, 11.788]], "sites_fractional": [["O", 0.1348, 0.1799, 0.4535], ["O", 0.7963, 0.836, 0.6264], ["O", 0.9786, 0.7069, 0.2284], ["O", 0.2321, 0.5901, 0.2645], ["B", 0.5864, 0.8354, 0.9077], ["Sc", 0.7583, 0.8319, 0.4659], ["B", 0.4918, 0.8447, 0.7209], ["B", 0.8898, 0.7391, 0.3046], ["O", 0.4739, 0.6012, 0.3028], ["O", 0.027, 0.5722, 0.675], ["B", 0.6024, 0.6578, 0.0277], ["Sc", 0.3, 0.9362, 0.3694], ["Sc", 0.3587, 0.7121, 0.2064], ["O", 0.9473, 0.2035, 0.9754], ["O", 0.2997, 0.3558, 0.2711], ["O", 0.1995, 0.0539, 0.3103], ["O", 0.6803, 0.4798, 0.5798], ["B", 0.3997, 0.9716, 0.1321], ["B", 0.1436, 0.1809, 0.078], ["B", 0.9959, 0.1819, 0.8735], ["O", 0.2001, 0.5144, 0.035], ["B", 0.4093, 0.3736, 0.2858], ["B", 0.5625, 0.5847, 0.2262], ["B", 0.762, 0.5696, 0.2896], ["O", 0.6598, 0.5783, 0.9744], ["B", 0.193, 0.6662, 0.3428], ["B", 0.6509, 0.3182, 0.8134], ["B", 0.4526, 0.5328, 0.3998], ["O", 0.3774, 0.887, 0.208], ["O", 0.5027, 0.7693, 0.6353], ["O", 0.2159, 0.7761, 0.6465], ["O", 0.8399, 0.4207, 0.0462], ["O", 0.176, 0.282, 0.0861], ["B", 0.1324, 0.1415, 0.347], ["O", 0.1046, 0.6455, 0.4153], ["Sc", 0.1832, 0.6239, 0.7015], ["O", 0.0138, 0.4695, 0.1371], ["O", 0.4691, 0.8636, 0.4586], ["B", 0.3296, 0.3889, 0.8481], ["Sc", 0.9492, 0.0273, 0.0279], ["O", 0.4489, 0.4196, 0.3887], ["O", 0.4642, 0.0313, 0.3653], ["O", 0.9079, 0.3, 0.1851], ["B", 0.0316, 0.7285, 0.4562], ["B", 0.8429, 0.8296, 0.7285], ["B", 0.8455, 0.7727, 0.9245], ["B", 0.7958, 0.4798, 0.5978], ["O", 0.7831, 0.6819, 0.2839], ["B", 0.9024, 0.9348, 0.2176], ["O", 0.2112, 0.1934, 0.7024], ["O", 0.806, 0.7547, 0.8144], ["O", 0.4562, 0.0682, 0.166], ["O", 0.052, 0.2591, 0.811], ["O", 0.4666, 0.9581, 0.7065], ["O", 0.6486, 0.9587, 0.4274], ["O", 0.3407, 0.4976, 0.89], ["O", 0.9322, 0.8961, 0.766], ["O", 0.5515, 0.1945, 0.2876], ["B", 0.7426, 0.9653, 0.951], ["O", 0.9999, 0.0444, 0.6443], ["B", 0.1732, 0.8431, 0.5671], ["B", 0.6006, 0.4629, 0.6626], ["B", 0.9481, 0.5304, 0.7421], ["O", 0.9185, 0.7229, 0.4258], ["O", 0.0543, 0.1935, 0.2707], ["O", 0.3727, 0.9692, 0.0193], ["O", 0.1025, 0.7328, 0.076], ["B", 0.205, 0.7782, 0.0308], ["O", 0.8358, 0.5056, 0.705], ["O", 0.7734, 0.0705, 0.9799], ["O", 0.5353, 0.6382, 0.1272], ["O", 0.7365, 0.3146, 0.8889], ["O", 0.2989, 0.5282, 0.636], ["O", 0.1182, 0.0788, 0.0568], ["B", 0.5659, 0.2741, 0.1991], ["O", 0.6247, 0.7347, 0.4788], ["O", 0.6394, 0.4267, 0.7688], ["O", 0.8978, 0.6922, 0.9842], ["B", 0.4029, 0.5302, 0.5953], ["B", 0.9716, 0.2725, 0.2822], ["O", 0.8737, 0.0379, 0.1844], ["O", 0.5111, 0.8017, 0.8279], ["B", 0.2431, 0.5447, 0.9329], ["O", 0.6424, 0.9373, 0.9002], ["O", 0.9877, 0.0648, 0.8464], ["O", 0.9911, 0.8881, 0.1451], ["O", 0.6479, 0.2635, 0.1236], ["Sc", 0.7842, 0.239, 0.039], ["B", 0.4938, 0.0988, 0.2716], ["B", 0.4716, 0.2255, 0.8073], ["O", 0.3102, 0.9607, 0.8308], ["B", 0.0212, 0.7763, 0.1494], ["B", 0.973, 0.0026, 0.7443], ["B", 0.4005, 0.017, 0.7819], ["B", 0.1653, 0.2652, 0.7755], ["O", 0.1974, 0.8743, 0.9687], ["O", 0.8278, 0.8827, 0.973], ["O", 0.9518, 0.3323, 0.3797], ["Sc", 0.1474, 0.0924, 0.5884], ["B", 0.921, 0.4025, 0.1255], ["O", 0.8695, 0.4491, 0.5161], ["O", 0.6578, 0.5299, 0.2559], ["B", 0.2937, 0.9356, 0.9417], ["O", 0.4292, 0.5893, 0.4954], ["O", 0.2249, 0.9432, 0.5309], ["O", 0.0679, 0.8188, 0.5163], ["O", 0.9525, 0.5105, 0.8576], ["O", 0.4889, 0.4736, 0.6503], ["B", 0.8837, 0.424, 0.4039], ["Sc", 0.7774, 0.4885, 0.8978], ["O", 0.302, 0.7247, 0.054], ["O", 0.6026, 0.7712, 0.0022], ["O", 0.4249, 0.3249, 0.8421], ["B", 0.5377, 0.9525, 0.4186], ["O", 0.1728, 0.6171, 0.8742], ["O", 0.4882, 0.3608, 0.1994], ["B", 0.5324, 0.7821, 0.5231], ["Sc", 0.1857, 0.4319, 0.1786], ["Sc", 0.0316, 0.5813, 0.9936], ["O", 0.4122, 0.1283, 0.8048], ["O", 0.2218, 0.3561, 0.8226], ["O", 0.586, 0.2274, 0.7838], ["O", 0.84, 0.4889, 0.3195], ["O", 0.2504, 0.7693, 0.34], ["O", 0.8613, 0.8646, 0.3002]]}, "structure_after_r2scan": {"lattice_angstrom": [[11.718, 0.434, 0.072], [0.434, 11.63, 0.032], [0.072, 0.032, 12.06]], "sites_fractional": [["O", 0.1485, 0.1756, 0.4468], ["O", 0.8149, 0.8607, 0.625], ["O", 0.966, 0.716, 0.214], ["O", 0.2312, 0.581, 0.2504], ["B", 0.5847, 0.8401, 0.9178], ["Sc", 0.7633, 0.8476, 0.4735], ["B", 0.4955, 0.8474, 0.7307], ["B", 0.8778, 0.7619, 0.2876], ["O", 0.4791, 0.6013, 0.3068], ["O", 0.0224, 0.5633, 0.6827], ["B", 0.5999, 0.6589, 0.0307], ["Sc", 0.3005, 0.9165, 0.3709], ["Sc", 0.3577, 0.698, 0.1954], ["O", 0.9521, 0.2049, 0.9706], ["O", 0.3045, 0.3454, 0.263], ["O", 0.1951, 0.0344, 0.3081], ["O", 0.6766, 0.474, 0.5876], ["B", 0.3879, 0.9591, 0.1328], ["B", 0.1427, 0.1681, 0.0808], ["B", 0.0156, 0.1912, 0.8767], ["O", 0.2011, 0.4992, 0.0258], ["B", 0.4056, 0.3778, 0.2911], ["B", 0.5696, 0.5843, 0.2311], ["B", 0.7691, 0.5881, 0.2933], ["O", 0.654, 0.5798, 0.9679], ["B", 0.1927, 0.6576, 0.3304], ["B", 0.6518, 0.2991, 0.8268], ["B", 0.4544, 0.5373, 0.4039], ["O", 0.3764, 0.8709, 0.2061], ["O", 0.5089, 0.7727, 0.6453], ["O", 0.1735, 0.7855, 0.659], ["O", 0.8369, 0.4173, 0.0483], ["O", 0.1726, 0.2675, 0.0972], ["B", 0.1323, 0.1294, 0.3469], ["O", 0.0967, 0.6468, 0.3944], ["Sc", 0.172, 0.6253, 0.7054], ["O", 0.0111, 0.4643, 0.1323], ["O", 0.4726, 0.8619, 0.4675], ["B", 0.3439, 0.3935, 0.8472], ["Sc", 0.957, 0.02, 0.9988], ["O", 0.4223, 0.4297, 0.3934], ["O", 0.4496, 0.021, 0.3589], ["O", 0.9058, 0.3033, 0.1923], ["B", 0.0291, 0.7397, 0.4349], ["B", 0.8561, 0.8493, 0.7268], ["B", 0.85, 0.7735, 0.9154], ["B", 0.7922, 0.4781, 0.6029], ["O", 0.774, 0.7031, 0.2789], ["B", 0.8938, 0.9532, 0.1931], ["O", 0.2181, 0.1925, 0.6988], ["O", 0.825, 0.7658, 0.8037], ["O", 0.4349, 0.059, 0.1647], ["O", 0.081, 0.271, 0.834], ["O", 0.4614, 0.9625, 0.7182], ["O", 0.6396, 0.9684, 0.4321], ["O", 0.3445, 0.5054, 0.884], ["O", 0.9341, 0.92, 0.7718], ["O", 0.5306, 0.1824, 0.2817], ["B", 0.7416, 0.9697, 0.9442], ["O", 0.0135, 0.0502, 0.6396], ["B", 0.1591, 0.8444, 0.565], ["B", 0.5996, 0.4492, 0.6687], ["B", 0.9417, 0.5228, 0.746], ["O", 0.9146, 0.7514, 0.4067], ["O", 0.0456, 0.1799, 0.2776], ["O", 0.3597, 0.9555, 0.0233], ["O", 0.0976, 0.7266, 0.0688], ["B", 0.1983, 0.7691, 0.0233], ["O", 0.8306, 0.5015, 0.7078], ["O", 0.7777, 0.0748, 0.9571], ["O", 0.5375, 0.6324, 0.1307], ["O", 0.727, 0.3048, 0.9092], ["O", 0.3017, 0.553, 0.6251], ["O", 0.1183, 0.0686, 0.0531], ["B", 0.5635, 0.268, 0.2077], ["O", 0.644, 0.7427, 0.4983], ["O", 0.644, 0.4009, 0.7659], ["O", 0.8954, 0.6873, 0.9769], ["B", 0.4106, 0.5377, 0.5971], ["B", 0.9685, 0.2715, 0.2873], ["O", 0.8679, 0.0585, 0.1511], ["O", 0.5189, 0.8036, 0.835], ["B", 0.2415, 0.5443, 0.9302], ["O", 0.6367, 0.942, 0.9093], ["O", 0.0147, 0.0769, 0.8371], ["O", 0.9882, 0.8959, 0.13], ["O", 0.6519, 0.2502, 0.1394], ["Sc", 0.791, 0.2243, 0.0558], ["B", 0.4735, 0.0893, 0.2659], ["B", 0.479, 0.2151, 0.8301], ["O", 0.3023, 0.9654, 0.8385], ["B", 0.0144, 0.7793, 0.1372], ["B", 0.9871, 0.0163, 0.7403], ["B", 0.3943, 0.0201, 0.7971], ["B", 0.1845, 0.2698, 0.7749], ["O", 0.1882, 0.8685, 0.9631], ["O", 0.8275, 0.8816, 0.9673], ["O", 0.9507, 0.3345, 0.3819], ["Sc", 0.1615, 0.095, 0.5845], ["B", 0.9188, 0.4005, 0.1254], ["O", 0.8672, 0.4534, 0.5196], ["O", 0.672, 0.5377, 0.2622], ["B", 0.2831, 0.9311, 0.9445], ["O", 0.4537, 0.5912, 0.5017], ["O", 0.2261, 0.9323, 0.5305], ["O", 0.0689, 0.8244, 0.4948], ["O", 0.9457, 0.4975, 0.858], ["O", 0.4856, 0.4688, 0.6614], ["B", 0.8875, 0.4347, 0.4094], ["Sc", 0.772, 0.4732, 0.9006], ["O", 0.2985, 0.7122, 0.0463], ["O", 0.5958, 0.7758, 0.0127], ["O", 0.4387, 0.3224, 0.865], ["B", 0.5307, 0.9525, 0.4212], ["O", 0.1621, 0.6171, 0.8759], ["O", 0.4998, 0.3715, 0.2187], ["B", 0.5426, 0.7854, 0.5363], ["Sc", 0.1862, 0.4244, 0.1719], ["Sc", 0.0266, 0.5695, 0.9875], ["O", 0.4092, 0.1279, 0.8318], ["O", 0.245, 0.3633, 0.8016], ["O", 0.5926, 0.2048, 0.8029], ["O", 0.8564, 0.5156, 0.3319], ["O", 0.2566, 0.7525, 0.3368], ["O", 0.8473, 0.8888, 0.2741]]}, "run_times": ["r²SCAN and HSE06 on the channel's crystal in our DFT code (8 atoms): 8 s on 16 vCPUs (Intel Xeon).", "melt, quench and vibrations of the glass with PET-MAD, 6 runs (125 atoms): 2,431 to 2,560 s each on 4 vCPUs (AMD EPYC).", "r²SCAN relaxation of the glass in our DFT code, 6 runs (125 atoms): 290 to 943 s each on 16 vCPUs (AMD EPYC).", "levels of the glass in our DFT code, once with HSE06 and twice with dielectric-dependent PBE0, 6 runs (125 atoms): 259 to 428 s each on 16 vCPUs (AMD EPYC, Intel Xeon).", "melt and quench of the insulator on the channel with PET-MAD, 10 runs (295 atoms): 760 to 7,579 s each on 16 vCPUs (AMD EPYC, Intel Xeon).", "r²SCAN relaxation of the stack in our DFT code, 10 runs (391 atoms): 190 to 588 s each on 16 vCPUs (AMD EPYC, Intel Xeon)."]}